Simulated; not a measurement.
{"reaction": "TeH(iBu) → TeH2 + Me2C=CH2", "what": "β-Hydride elimination from iBu in hydrido(isobutyl)tellurium, in the gas", "ligands": {"iBu": "isobutyl"}, "about": "Each species is calculated as one uncharged molecule in vacuum, in its lowest form found, whatever its form in a real solid, liquid or vapour. Molecules are chosen to fill series, and some have never been made.", "series": ["β-Hydride elimination from iBu in MH(iBu), in the gas", "β-Hydride elimination from X in TeHX, in the gas"], "method": {"program": "The DFT code, in Gaussian basis sets, with all electrons and scalar relativity (X2C).", "structures": "Shapes, conformers and spins were searched with the learned potential OrbMol-v2. The lowest few of each spin were then relaxed in PBE0-D3(BJ), which also gave the harmonic vibrations. That used x2c-TZVPPall on C and H, and the energies' basis on other atoms.", "energies": "Single points on those structures, each with a search for lower electronic states, in x2c-TZVPPall (quadruple zeta from K on) with added diffuse functions, and with no counterpoise correction. Open shells are unrestricted, and so is a singlet where that lowers it. Each species has the spin that is lowest in ωB97M-V, which is the main method. ωB97M(2) is a double hybrid.", "CCSD(T)": "On restricted Hartree–Fock orbitals, in x2c-TZVPPall, plus MP2's change on going to x2c-QZVPPall with added diffuse functions. Hf to Hg instead have cc-pwCVTZ-PP and cc-pwCVQZ-PP, with core potentials. The valence is correlated, with any shells just under it, and the rest is frozen. It isn't extrapolated to a complete basis.", "thermal_terms": "An ideal gas at 1 bar, of rigid rotors with PBE0-D3(BJ)'s unscaled harmonic vibrations. The entropy of modes under about 100 cm⁻¹ is damped by Grimme's formula. Only one conformer counts, so entropies and free energies of floppy molecules are rough. All the methods share these terms, and the spin–orbit shift.", "charges_and_bond_orders": "Intrinsic charges and spin populations come from the DFT code's own form of intrinsic atomic orbitals, and bond orders are Wiberg–Mayer indices in similar orbitals.", "spin_orbit_coupling": "Its shift is that of self-consistent two-component PBE0, in a triple-zeta basis with spin–orbit core potentials on heavy atoms. A light degenerate radical has its first-order lowering instead, and a free F, Cl or Br atom has its hydride's shift plus that lowering (an atom's from the DFT code's built-in PBE atom)."}, "check_against_measurements": "This kind of step is unchecked, as the check had no such case. On 16 measured enthalpies of reductive elimination (of H2, CH4, SiH4 or a halogen, mostly from groups 13 and 14), ωB97M-V is off by a mean of 11 kJ/mol (3.7%), and passes the marks that were set beforehand.", "check_of_the_search": "Of 139 random reactions that were searched again, with 2.5 times the effort and other random starts, 0 of 263 species and 2 of 32 saddles came out over 4 kJ/mol lower. The largest fall in a barrier was 41 kJ/mol (13%). The reaction enthalpies moved by a mean of 0.1 kJ/mol (0.04%). That leaves out 1 whose repeat hadn't ended.", "doubts": ["Some of these results are doubtful; see the notes after them."], "products_less_reactants": {"enthalpy_at_298_K_kJ_per_mol": {"ωB97M-V": 73.4, "PBE0-D3(BJ)": 84.4, "r²SCAN-D4": 74.1, "ωB97M(2)": 77.5, "CCSD(T)": 76.2}, "agreement": "The 5 values agree on its sign. They span 11 kJ/mol, or 15% of ωB97M-V's.", "its_parts_kJ_per_mol": {"ωB97M-V electronic energy": 92.1, "spin–orbit shift": 0.1, "PBE0-D3(BJ) zero-point energy": -23.0, "heating to 298 K": 4.2}, "PBE0-D3(BJ)_entropy_at_298_K_J_per_mol_K": 150, "ωB97M-V_Gibbs_energy_at_1_bar_kJ_per_mol": {"298 K": 29, "500 K": -2, "700 K": -33}, "D3(BJ)_dispersion's_part_of_PBE0's_value_kJ_per_mol": 13.1}, "barrier": {"path": "One step, in the reactant's spin, in which a hydrogen moves from the ligand's β carbon to the centre, through a four-membered ring. No other mechanism was searched, and one may be faster.", "search": "It's the lowest found in 16 tries with the learned potential OrbMol-v2, refined in PBE0-D3(BJ). It was followed downhill to both sides in PBE0-D3(BJ) too.", "check_against_measurements": "This reaction counts as unchecked, as the check had too few cases like it. A check on 9 measured activation energies (of β-hydride elimination from alkyls of B, Al and Ga, and of the decay of SiH4, Si2H6 and GeH4) missed its marks, as only 5 gave a saddle in PBE0. With ωB97M-V added for such saddles, 9 of the same cases give one, and ωB97M-V is off by a mean of 10 kJ/mol (6.3%), and most on Si2H6, whose saddle lies under its products. Its changes between like molecules are 83% off, and too few are clear for a verdict.", "from_the_separate_reactants_to_the_saddle_without_tunnelling": {"enthalpy_at_298_K_kJ_per_mol": {"ωB97M-V": 209.2, "PBE0-D3(BJ)": 205.5, "r²SCAN-D4": 186.3, "ωB97M(2)": 221.5}, "agreement": "The 4 values agree on its sign. They span 35 kJ/mol, or 17% of ωB97M-V's.", "no_value": {"CCSD(T)": "A species has opposed spins, which this run wasn't set up to hold."}, "its_parts_kJ_per_mol": {"ωB97M-V electronic energy": 245.8, "spin–orbit shift": -22.4, "PBE0-D3(BJ) zero-point energy": -18.0, "heating to 298 K": 3.7}, "PBE0-D3(BJ)_entropy_at_298_K_J_per_mol_K": 39, "ωB97M-V_Gibbs_energy_at_1_bar_kJ_per_mol": {"298 K": 198, "500 K": 191, "700 K": 185}, "D3(BJ)_dispersion's_part_of_PBE0's_value_kJ_per_mol": 4.4}, "saddle_in_PBE0-D3(BJ)": {"imaginary_wavenumber_cm⁻¹": 275, "breaking": [{"bond": "C–H", "length_Å": 1.116, "order": 0.84}, {"bond": "Te–C", "length_Å": 3.839, "order": 0.11}], "forming": [{"bond": "Te–H", "length_Å": 2.771, "order": 0.05}], "moving_hydrogen's_intrinsic_charge_e": 0.15, "centre's_intrinsic_charge_e": -0.05, "atoms_Å": "Te 0.000 0.000 0.000; H -1.628 -0.205 0.237; C -3.330 -1.912 -2.668; C -2.244 -0.865 -2.882; C -1.552 -1.018 -4.231; C -2.728 0.505 -2.653; H -2.919 -2.920 -2.750; H -4.119 -1.809 -3.417; H -3.786 -1.813 -1.682; H -1.459 -1.047 -2.110; H -2.263 -0.874 -5.048; H -0.751 -0.286 -4.346; H -1.117 -2.014 -4.332; H -3.555 0.700 -1.982; H -2.193 1.355 -3.056"}}, "rates": {"method": "Transition-state theory for this one path, with no tunnelling or recrossing. It's capped where the step or its reverse would outrun the collisions of hard spheres 5 Å across. It's the forward rate alone, in the high-pressure limit, so a small molecule at a reactor's pressure can be far slower, and a surface far faster. The rates aren't checked against measurements, and an error of 10 kJ/mol changes one 8-fold at 300 °C. The methods share their entropies, whose error can be tenfold too, and isn't in the spread.", "200 °C": {"log10_of_the_rate_per_s": {"ωB97M-V": -8.2, "PBE0-D3(BJ)": -7.8, "r²SCAN-D4": -5.7, "ωB97M(2)": -9.6}, "spread_across_methods_in_powers_of_ten": 3.9, "in_ωB97M-V": {"set_by": "the saddle", "ΔH_kJ_per_mol": 210, "log10_of_the_prefactor_of_exp(−ΔH/RT)_per_s": 15.0}}, "300 °C": {"log10_of_the_rate_per_s": {"ωB97M-V": -4.1, "PBE0-D3(BJ)": -3.8, "r²SCAN-D4": -2.1, "ωB97M(2)": -5.3}, "spread_across_methods_in_powers_of_ten": 3.2, "in_ωB97M-V": {"set_by": "the saddle", "ΔH_kJ_per_mol": 211, "log10_of_the_prefactor_of_exp(−ΔH/RT)_per_s": 15.0}}, "400 °C": {"log10_of_the_rate_per_s": {"ωB97M-V": -1.3, "PBE0-D3(BJ)": -1.0, "r²SCAN-D4": 0.5, "ωB97M(2)": -2.2}, "spread_across_methods_in_powers_of_ten": 2.7, "in_ωB97M-V": {"set_by": "the saddle", "ΔH_kJ_per_mol": 211, "log10_of_the_prefactor_of_exp(−ΔH/RT)_per_s": 15.1}}}, "species": [{"species": "TeH(iBu)", "name": "hydrido(isobutyl)tellurium", "formula": "C4H10Te", "spin": "singlet", "starts_relaxed": {"by the learned potential": 32, "by DFT, until clearly higher": 3}, "in_PBE0-D3(BJ)": {"bonds_to_the_centre": [{"ligand": "H", "count": 1, "distances_Å": {"Te–H": 1.658}, "bond_order": 0.99, "relaxed_force_constant_N_per_m": 272, "ligand's_intrinsic_charge_e": -0.03}, {"ligand": "iBu", "count": 1, "distances_Å": {"Te–C": 2.161}, "bond_order": 0.98, "relaxed_force_constant_N_per_m": 195, "ligand's_intrinsic_charge_e": -0.09}], "angles_degrees": {"C–Te–H": [94]}, "centre's_charge_e": {"intrinsic": 0.12, "Bader": 0.39}, "dipole_moment_D": 1.53, "highest_filled_level_eV": -6.05, "orbital_gap_eV": 5.43, "zero_point_energy_kJ_per_mol": 337.5, "entropy_at_298_K_J_per_mol_K": 368, "strongest_harmonic_infrared_bands_[cm⁻¹,km/mol]": [[1340, 31], [2149, 44], [3039, 39], [3114, 45], [3122, 50]], "atoms_Å": "Te 0.000 0.000 0.000; H -1.095 -0.739 1.002; C -2.832 -1.221 -1.784; C -2.099 -0.020 -2.356; C -1.059 -0.443 -3.381; C -1.512 0.874 -1.272; H -2.131 -1.897 -1.286; H -3.333 -1.784 -2.574; H -3.586 -0.920 -1.053; H -2.839 0.609 -2.870; H -1.520 -1.012 -4.190; H -0.557 0.422 -3.820; H -0.298 -1.075 -2.917; H -2.281 1.243 -0.595; H -1.011 1.740 -1.707"}}, {"species": "TeH2", "name": "tellurium dihydride", "formula": "H2Te", "spin": "singlet", "starts_relaxed": {"by the learned potential": 8, "by DFT, until clearly higher": 3}, "in_PBE0-D3(BJ)": {"bonds_to_the_centre": [{"ligand": "H", "count": 2, "distances_Å": {"Te–H": 1.656}, "bond_order": 1.0, "relaxed_force_constant_N_per_m": 276, "ligand's_intrinsic_charge_e": -0.01}], "angles_degrees": {"H–Te–H": [90]}, "centre's_charge_e": {"intrinsic": 0.01, "Bader": 0.42}, "dipole_moment_D": 0.21, "highest_filled_level_eV": -6.61, "orbital_gap_eV": 5.82, "zero_point_energy_kJ_per_mol": 31.2, "entropy_at_298_K_J_per_mol_K": 228, "strongest_harmonic_infrared_bands_[cm⁻¹,km/mol]": [[885, 11], [2166, 65]], "atoms_Å": "Te 0.000 0.000 0.000; H -1.625 -0.121 -0.298; H 0.257 -1.462 -0.734"}}, {"species": "Me2C=CH2", "name": "isobutene", "formula": "C4H8", "smiles": "C=C(C)C", "spin": "singlet"}], "notes_on_the_results": {"doubts": ["In ωB97M-V, the saddle is a mixture of spins (⟨S²⟩ is 1.00, against 0.00 for a pure singlet), and its energy isn't corrected for that.", "CCSD(T) is unsure for the saddle, whose T1 diagnostic is 0.083.", "The DFT code warned of the saddle in CCSD(T) (failed full ci check), so that method's value is less sure."]}, "run_times": ["search over shapes, conformers and spins, with the learned potential OrbMol-v2, 3 runs (3 to 15 atoms): 14 to 59 s each on 4 vCPUs (AMD EPYC, Intel Xeon).", "PBE0-D3(BJ) relaxations and vibrations, in the DFT code (15 atoms): 167 s on 8 vCPUs (AMD EPYC).", "single points in four functionals, with PBE0's charges and bond orders, in the DFT code, 2 runs (15 atoms): 93 to 288 s each on 8 vCPUs (AMD EPYC).", "PBE0-D3(BJ) relaxations and vibrations, in the DFT code, 2 runs (3 to 12 atoms): 16 to 26 s each on 4 vCPUs (AMD EPYC).", "single points in four functionals, with PBE0's charges and bond orders, in the DFT code, 2 runs (3 to 12 atoms): 13 to 53 s each on 4 vCPUs (AMD EPYC).", "PBE0 single points without and with spin–orbit coupling, in the DFT code, 4 runs (3 to 15 atoms): 3 to 296 s each on 4 vCPUs (AMD EPYC).", "CCSD(T) in a triple-zeta basis, and MP2 in a quadruple-zeta one, in the DFT code, 2 runs (15 atoms): 93 to 162 s each on 16 vCPUs (AMD EPYC).", "CCSD(T) in a triple-zeta basis, and MP2 in a quadruple-zeta one, in the DFT code (3 atoms): 4 s on 4 vCPUs (AMD EPYC).", "CCSD(T) in a triple-zeta basis, and MP2 in a quadruple-zeta one, in the DFT code (12 atoms): 16 s on 8 vCPUs (AMD EPYC).", "search for the saddle point, with the learned potential OrbMol-v2 (15 atoms): 237 s on 4 vCPUs (AMD EPYC).", "PBE0-D3(BJ) saddle search and vibrations, in the DFT code (15 atoms): 801 s on 8 vCPUs (AMD EPYC)."]}